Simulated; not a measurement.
{"formula": "GdCoSi", "space_group": "P4/nmm", "property": "magnetic ground state among collinear orders", "method": {"name": "r²SCAN", "program": "dft", "known_error": "On compounds whose moments are Gd's in our tests, it told rightly whether a magnet has a net moment or is an antiferromagnet in 74 of 88, and gave a net moment to 14 of the 68 antiferromagnets. Its competing phases and elements may have used one too. Put on one zero, their energies agreed within 0.13 meV per atom in nine of ten, but about one magnetic run in fifty ended in another state."}, "notes": ["The moments are spins alone, and a site's is that within a sphere whose radius is about 0.4 of its atom's shortest bond.", "r²SCAN can choose the wrong magnetic order in a metal."], "caution": "Some of these results are doubtful; see the notes after them.", "values": {"magnetic_order": "antiferromagnetic", "kind_of_order_is_decided_in_this_method": true, "net_moment_μB_per_formula_unit": 0.0, "site_moments_μB": {"Gd": [7.21, -7.21], "Si": [0.03, -0.03]}, "list_of_orders": [{"order": "the ground state's order (spins opposed in none of the Gd–Gd pairs at 3.69 Å and all at 5.33 Å)", "energy_meV_per_magnetic_atom": -11.2}, {"order": "parallel spins", "energy_meV_per_magnetic_atom": 0}, {"order": "spins opposed in half of the Gd–Gd pairs at 3.69 Å, half at 5.33 Å and none at 7.03 Å", "energy_meV_per_magnetic_atom": 58}, {"order": "spins opposed in half of the Gd–Gd pairs at 3.69 Å, half at 5.33 Å and all at 7.03 Å", "energy_meV_per_magnetic_atom": 65}, {"order": "spins opposed in all of the Gd–Gd pairs at 3.69 Å and all at 5.33 Å", "energy_meV_per_magnetic_atom": 93}]}, "structure": {"origin_choice": 2, "cell": {"a": 3.897, "c": 6.926}, "sites": [["Gd", "2c", 0.25, 0.25, 0.3276], ["Co", "2a", 0.75, 0.25, 0], ["Si", "2c", 0.25, 0.25, 0.8231]], "relaxed_in": "r²SCAN", "starting_structure": "a calculated one from the Materials Project"}, "measured": ["The measured magnetic order of its Gd atoms is antiferromagnetic, by magnetic susceptibility, on a powder, at low temperature (Welter et al., Journal of Alloys and Compounds, 1994).", "A real order can be non-collinear, or repeat over a longer distance than any of the few arrangements that are calculated."], "ground_state": {"method": "r²SCAN", "program": "dft", "energy_above_hull_meV_per_atom": 0}, "notes_on_the_results": {"notes": ["By their coarse meshes of k-points, the list's energies can be several meV off.", "Spins are parallel out to 3.90 Å, and opposed in all of the Gd–Gd pairs at 5.31 Å and in none at 5.51 Å. The spins form (001) layers 2.4 to 4.5 Å apart, two up and two down.", "This is the lowest state found from eight collinear starts. The list's distances and energies, per Gd, are from rougher runs with fewer k-points, on the structure relaxed from parallel spins. With the two compared states relaxed and with the full k-points, this state lies 14.3 meV per Gd below parallel spins. The list leaves out further states, from +92 up."]}}